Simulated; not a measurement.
{"formula": "LaY3O6", "space_group": "C2", "property": "point defect", "of": {"defect": "interstitial O"}, "method": {"name": "r²SCAN supercell at one k-point, searched from several starting structures in PBEsol, corrected for its size, and set against HSE06's band edges", "program": "VASP 6.6.1, with our DFT code for the band edges and the permittivity, and pydefect 0.10.1 for the correction"}, "notes": ["Charges from 0 to −2 were calculated, in a supercell of 80 atoms whose images lie 10.8 Å apart. There, at one mean-value k-point, away from Γ, VASP relaxed eleven defect structures with PBEsol, and then, with r²SCAN, the best at each charge that the defect held. A relaxation stops, often at its first step in the second functional, once it is predicted to gain under 4 meV more in the first or 8 meV in the second, and that gain is counted. One that runs out of steps may have up to 50 meV left. The size correction (after Kumagai and Oba) uses a static permittivity of 14.0 to 14.2 by axis.", "The remaining notes are on the crystal's structure and ground state.", "The gap in r²SCAN is typically 20 to 30% too narrow, by our tests."], "structure": {"cell": {"a": 15.293, "b": 10.789, "c": 10.785, "beta": 134.85}, "sites": [["La", "2a", 0, 0, 0], ["La", "2a", 0, 0.4939, 0], ["La", "4c", 0.03, 0.7764, 0.2831], ["Y", "2b", 0, 0.0609, 0.5], ["Y", "2b", 0, 0.5543, 0.5], ["Y", "4c", 0.0344, 0.2758, 0.7812], ["Y", "4c", 0.2415, 0.2789, 0.7386], ["Y", "4c", 0.2485, 0.5261, 0.9667], ["Y", "4c", 0.2487, 0.0262, 0.5339], ["Y", "4c", 0.2497, 0.2742, 0.249], ["O", "4c", 0.1056, 0.4049, 0.7045], ["O", "4c", 0.114, 0.1517, 0.0087], ["O", "4c", 0.1152, 0.1755, 0.4747], ["O", "4c", 0.1156, 0.9096, 0.5266], ["O", "4c", 0.1232, 0.3699, 0.2684], ["O", "4c", 0.1227, 0.6482, 0.2189], ["O", "4c", 0.123, 0.6698, 0.7568], ["O", "4c", 0.1317, 0.8761, 0.993], ["O", "4c", 0.1519, 0.1361, 0.7811], ["O", "4c", 0.1534, 0.6302, 0.5256], ["O", "4c", 0.1565, 0.4112, 0.0219], ["O", "4c", 0.1591, 0.9171, 0.2917]], "relaxed_in": "r²SCAN", "starting_structure": "a guess, made by putting other elements into another crystal's structure, and relaxing or resizing it with learned potentials"}, "values": {"host_band_gap_eV": 5.19, "stable_charges": [0, -2], "further_charges_may_be_stable": true, "transition_levels": [{"charges": "0/-2", "above_valence_band_eV": 1.73, "below_conduction_band_eV": 3.46}], "formation_energy_with_fermi_level_at_valence_band_top_eV": {"0": 1.82, "-1": 3.72, "-2": 5.27}, "formation_energy_with_fermi_level_in_mid_gap_eV": 0.08, "growth_for_these_energies": {"favours_the_defect": "most", "chemical_potentials_from_elements_at_0_K_eV": {"O": -1.1}, "in_equilibrium_with": ["the phases into which the crystal would decompose, in its place", "O₂ gas at 1000 K and 1 bar"]}, "opposite_growth": {"chemical_potentials_from_elements_at_0_K_eV": {"O": -6.14}, "in_equilibrium_with": ["the phases into which the crystal would decompose, in its place", "elemental La", "solid La₂O₃ from the Materials Project"], "adds_to_formation_energy_eV": 5.04}, "capture_of_a_carrier": {"charge_before": 0, "captures": "electron", "zero_phonon_line_eV": 3.29, "relaxation_energy_eV": 3.52, "mean_phonon_energy_meV": null, "huang_rhys_factor": null, "classical_barrier_to_nonradiative_capture_eV": null, "emission_peak_if_radiative_eV": null, "emission_width_at_300_K_eV": null}}, "ground_state": {"method": "r²SCAN", "program": "our DFT code", "energy_above_hull_meV_per_atom": 22, "magnetic_order": "none"}, "notes_on_the_results": {"notes": ["Aligned by the mean electrostatic potential, HSE06's valence-band top lies 0.72 eV below r²SCAN's, and its conduction-band bottom 0.29 eV above r²SCAN's, whose gap is 4.18 eV with the supercell's settings. Unless it is said below, a deep level stays put while those edges move, so its depth changes by that edge's shift.", "The level (0/−2) takes more than one electron at once (negative U), and there the charge −1 lies 0.17 eV higher.", "At a charge of −2, it has 2 Y at 2.22 to 2.25 Å, 2 La at 2.34 Å and 2 O at 2.69 Å. At a charge of 0, it has 1 O at 1.49 Å.", "These energies put the crystal 22 meV per atom above its competing phases of other formulas, which is within the functional's error, so it is taken as level with them, which narrows the chemical potentials' range or fixes them. From its element at 0 K, whatever else that would form, it costs 1.10 eV less.", "At a charge of 0 the defect can capture an electron from the conduction-band bottom, which frees 3.29 eV. The atoms then rearrange, by 18.2 amu^½ Å in mass-weighted distance, and give 3.52 eV to phonons, which is more than that, so it gives off no light. Of that relaxation, 0.20 eV is the correction for the cell's size, mostly for the ions' polarisation beyond it. The motion and its forces are only those within the cell. An atom moves by 1.5 Å or more, so that distance is too long if a like site lies nearer. By the forces that set off that motion, the phonons' mean energy is 20 meV, and so the Huang–Rhys factor is 177. The two states' parabolas cross 0.00 eV up, which is the classical barrier to capture without light. Any error in HSE06's gap passes into these energies. This capture is at the level (0/−1), 1.90 eV above the valence-band top and 3.29 eV below the conduction-band bottom. That isn't among the levels above, since the state at a charge of −1 misses being stable by 0.17 eV where it comes nearest. In that state, with one unpaired electron and 57% of the atoms' spin on one O, it has 2 Y at 2.26 to 2.35 Å, 2 La at 2.47 Å and 5 O at 2.55 to 2.69 Å. One pair of parabolas doesn't describe so long a move, so the phonons' energy, the Huang–Rhys factor and the barrier can't be trusted. The electron is taken from its band's edge, though by this method it first traps itself in this crystal, by 0.42 eV, which would lower the zero-phonon line by as much. In our tests in GaN, this method's emission peaks were 0.15 to 0.9 eV too low.", "At a charge of 0 at least one starting structure didn't settle, or rearranged the whole cell, and is left out. Much of the conduction-band bottom lies on La, whose 4f levels r²SCAN misplaces, so the defect's levels are less sure than usual. No run was made at a positive charge, since the search stops where PBEsol shows no level of the defect's own for more holes, so such a state isn't ruled out.", "O₂ is taken as no richer than at 1000 K and 1 bar, and all else is at 0 K. With the Fermi level less than 2.55 eV below the conduction-band bottom its energy is below zero, so it would form until it had pushed the Fermi level back.", "Each charge's spin was chosen at a k-point that splits degenerate levels, and in PBEsol unless another came close there, so a higher one may be the true one. Only its likeliest places were calculated, so a lower one may have been missed. Only the nearest neighbours are listed, so longer bonds may be left out. HSE06 often makes so wide a gap too narrow, by a few tenths of an eV or, in the widest, by over 2 eV, so levels may lie further from one edge or both than is given, and one just inside the true gap may be missed. The edges' error also passes into the formation energies of charged states, and of those with a shallow or localised carrier."], "on_the_method": {"known_error": "This sort of defect wasn't checked systematically, but donors' levels deeper than 0.1 eV were 0.4 eV from measured ones on average, and anion vacancies' 0.6 eV; formation energies were 0.5 eV off for Schottky and Frenkel pairs, nearly all in halides, and a like calculation of neutral oxygen vacancies was 0.8 eV off."}}, "run_times": {"this_property": ["Our DFT code, r²SCAN single point (40 atoms, 24 k-points): 25 s on 16 vCPUs (Intel Xeon).", "Our DFT code, HSE06 single point with band energies (40 atoms, 2×2×2 k-mesh, bands at 1 k-point): 6.3 min on 16 vCPUs (Intel Xeon).", "Our DFT code, r²SCAN single point with band energies (40 atoms, 3×3×3 k-mesh, bands at 4 k-points): 33 s on 16 vCPUs (Intel Xeon).", "Our DFT code, r²SCAN DFPT Γ-point phonons, permittivity and Born charges with their ground state (40 atoms, 24 k-points, further k-points of its own for the field's response): 4.6 min on 16 vCPUs (AMD EPYC).", "pydefect, finite-size charge corrections, 8 runs: 2 to 4 s each on 4 vCPUs (AMD EPYC), summing to 24 s.", "Its runs, timed or not, include those on the perfect crystal, and any on an element, but not those behind its hull of competing phases."]}}